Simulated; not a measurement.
{"formula": "C10H16ClN3O3", "space_group": "P-1", "property": "effective masses", "method": {"name": "r²SCAN+rVV10 without spin–orbit coupling or phonons, as the bare bands' conductivity masses, averaged over each edge's carriers at 300 K", "program": "The DFT code and BoltzTraP2 26.3.1"}, "notes": ["A carrier's mass is the harmonic mean over directions.", "The distance to the next band is the least at one k-point, among the states within 0.1 eV of the edge.", "A density-of-states mass gives the effective density of states at 300 K, and can lie under the conductivity mass where a band isn't parabolic.", "Values are capped at 50 mₑ. A heavier mass is only rough, and the interpolation's noise can make it far too light.", "Coordinates of k are in the reciprocal axes of the conventional cell."], "caution": "The crystal's structure or ground state is in some doubt; see the notes after the results.", "values": {"electron_mass_mₑ": 24, "electron_masses_by_direction_mₑ": {"at 14° from the normal to the ac plane": 11, "at 7° from c": 37, "at 8° from the normal to the bc plane": "over 50"}, "electron_density_of_states_mass_mₑ": 12, "effective_density_of_conduction_states_at_300_K_per_cm3": 1e+21, "conduction_bottom_at": "zone-boundary point k = (0.5, −0.5, 0)", "distance_to_the_next_conduction_band_eV": 0.1, "hole_mass_mₑ": 4.4, "hole_masses_by_direction_mₑ": {"at 22° from [110]": 2.9, "at 23° from [1−1−1]": 3.8, "at 13° from c": 14}, "hole_density_of_states_mass_mₑ": 4.3, "effective_density_of_valence_states_at_300_K_per_cm3": 2.2e+20, "valence_top_at": "zone-boundary point k = (0.5, −0.5, 0)", "distance_to_the_next_valence_band_eV": 0.19}, "structure": {"cell": {"a": 7.218, "b": 9.093, "c": 9.534, "alpha": 109.63, "beta": 90.9, "gamma": 96.48}, "sites": [["C", "2i", 0.1136, 0.4033, 0.3219], ["C", "2i", 0.2093, 0.4971, 0.1145], ["C", "2i", 0.2218, 0.0555, 0.5983], ["C", "2i", 0.2405, 0.9469, 0.6705], ["C", "2i", 0.2569, 0.0186, 0.4475], ["C", "2i", 0.2898, 0.8017, 0.5916], ["C", "2i", 0.3058, 0.873, 0.3683], ["C", "2i", 0.3035, 0.4763, 0.4008], ["C", "2i", 0.3218, 0.7593, 0.4378], ["C", "2i", 0.3957, 0.566, 0.2007], ["H", "2i", -0.0073, 0.3205, 0.1075], ["H", "2i", 0.0114, 0.4866, 0.3552], ["H", "2i", 0.0647, 0.2963, 0.3448], ["H", "2i", 0.1107, 0.584, 0.1415], ["H", "2i", 0.2047, 0.266, 0.1223], ["H", "2i", 0.224, 0.4546, -0.0052], ["H", "2i", 0.2177, 0.9772, 0.7882], ["H", "2i", 0.244, 0.1028, 0.3916], ["H", "2i", 0.2928, 0.5054, 0.5202], ["H", "2i", 0.3057, 0.7221, 0.6522], ["H", "2i", 0.2941, 0.0058, 0.0766], ["H", "2i", 0.3264, 0.8468, 0.2507], ["H", "2i", 0.4033, 0.3907, 0.3662], ["H", "2i", 0.4517, 0.1455, 0.1122], ["H", "2i", 0.4566, 0.6644, 0.1689], ["H", "2i", 0.4936, 0.478, 0.1739], ["O", "2i", 0.1273, 0.2313, 0.8114], ["O", "2i", 0.1508, 0.3003, 0.6147], ["O", "2i", 0.3236, 0.1176, 0.1352], ["N", "2i", 0.1269, 0.3612, 0.1574], ["N", "2i", 0.1641, 0.2036, 0.6791], ["N", "2i", 0.3717, 0.6137, 0.3608], ["Cl", "2i", 0.2895, 0.7588, 0.9453]], "relaxed_in": "r²SCAN+rVV10", "starting_structure": "a measured one from the Crystallography Open Database"}, "ground_state": {"method": "r²SCAN+rVV10", "program": "dft", "energy_above_hull_meV_per_atom": 255, "magnetic_order": "none"}, "notes_on_the_results": {"notes": ["Electrons, whose edge lies at the zone-boundary point k = (0.5, −0.5, 0): 11.0 mₑ at 14° from the normal to the ac plane, 37.3 at 7° from c and 120 at 8° from the normal to the bc plane, with a harmonic mean of 23.7. Their density-of-states mass, with all bands and valleys, is 11.8 mₑ. At the edge's own wavevector, the next band lies 0.17 eV higher. Among the states within 0.1 eV of the edge, that vertical distance falls to about 0.10 eV.", "The remaining notes are on the crystal's structure and ground state.", "Its volume ends 6% smaller than in the measured structure from which it began. The calculation leaves out thermal and zero-point expansion.", "In our tests on crystals of molecules, so narrow a gap in r²SCAN+rVV10 was typically 25 to 40% narrower than HSE06's, which may itself be too narrow."], "on_the_method": {"known_error": "We have no test on crystals of molecules or on bands as narrow as its electrons' and holes', whose masses depend strongly on the functional, and whose real carriers often hop as small polarons."}}, "run_times": {"this_property": ["r²SCAN+rVV10 single point with band energies, 5 runs (66 atoms, 24 k-points): from 18 s (bands at 1 k-point) to 55 s (bands at 285 k-points) on 16 vCPUs, summing to 3.1 min.", "BoltzTraP2, band interpolation and Boltzmann transport (66 atoms, 4 bands, 303 irreducible k-points): 3 s on 4 vCPUs (Intel Xeon).", "Together these used 49 vCPU-minutes."]}}